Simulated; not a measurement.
{"formula": "Sr2YbTaO6", "space_group": "P2_1/c", "property": "magnetic ordering temperature, exchange couplings and magnons", "method": {"name": "r²SCAN linear response, with a classical Monte Carlo", "program": "The DFT code and UppASD 6.0.2", "known_error": "Our tests had too few crystals with such spins to give its error."}, "notes": ["These values belong to the calculated collinear order, which may well not be the real one, and another order would have others.", "The spins are turned slightly, with all the electrons free to relax, and the energy is mapped on E = −Σ J e·e over pairs of unit vectors, so a positive J favours parallel spins.", "The response is on a k-mesh of 64 points, with 412 empty bands and a smearing of 0.05 eV.", "The Curie–Weiss temperature is much rougher than an ordering temperature, and can have the wrong sign where couplings compete.", "With the same couplings, quantum spins S would have mean-field and Curie–Weiss temperatures (S + 1)/S times as large as these classical ones.", "The remaining notes are on the crystal's structure and ground state.", "r²SCAN binds trivalent Yb too weakly, by about 0.6 eV for each Yb atom beyond its usual error, and divalent YbCl₂ by 0.4, in our tests against measurement. It also puts Yb's filled 4f levels too high, which narrows the gap of a compound of divalent Yb or closes it.", "Beside the open 4f shell of trivalent Ce, Eu or Yb, the gap in r²SCAN usually opens at the 4f levels, and was 4 to 8 times too narrow in our tests on five oxides.", "With spin–orbit coupling a gap in r²SCAN is usually too narrow, so it needn't be nearer the real one than the gap without.", "r²SCAN can choose the wrong magnetic order, or give one to a crystal that really has none."], "caution": "Some of these results are doubtful; see the notes after them.", "structure": {"cell": {"a": 5.789, "b": 5.831, "c": 10.049, "beta": 125.38}, "sites": [["Sr", "4e", 0.2427, 0.0326, 0.7499], ["Yb", "2a", 0, 0, 0], ["Ta", "2d", 0.5, 0, 0.5], ["O", "4e", 0.1897, 0.2025, 0.4618], ["O", "4e", 0.258, 0.7266, 0.4575], ["O", "4e", 0.3393, 0.0215, 0.2633]], "relaxed_in": "r²SCAN", "starting_structure": "a calculated one from the Materials Project"}, "values": {"neel_temperature_K": null}, "ground_state": {"method": "r²SCAN", "program": "dft", "energy_above_hull_meV_per_atom": 0, "magnetic_order": "antiferromagnetic", "kind_of_order_is_decided_in_this_method": false}, "notes_on_the_results": {"notes": ["Because of the f moments of Yb, none of the figures below is given as a value.", "In this calculation it is an insulator. Its spins are Yb 1.00 μB, with what they induce around them. Spin–orbit coupling is left out, and the functional describes the f moments of Yb badly, so what follows may be far from the truth.", "The chief couplings in meV, each with the first atom's number of such neighbours and how their spins lie: Yb–Yb +0.01 (10 at 5.80 Å, 60% opposed), +0.02 (2 at 5.83 Å, parallel), 0.00 (4 at 8.22 Å, opposed).", "All of one atom's couplings add up to: Yb +0.06 meV. In such a sum each counts as positive where it favours this order. The model fades them out between 7 and 14 Å, and each sum is of the faded ones, though the chief couplings are given whole. In the model, parallel spins lie 0.04 meV per spin below this order, with the structure held.", "Cooled in UppASD, the model ends in another collinear order, 0.04 meV per spin below this order. That gain is 59.0% of the cooled state's energy. In that state the Yb–Yb pairs at 5.80 Å that are opposed in this order have a mean cosine of +1.00, and the Yb–Yb pairs at 8.22 Å that are opposed in this order have a mean cosine of +1.00.", "In a classical Monte Carlo (UppASD) the cooled state orders at 0.37 K, against 0.52 K in mean field. That state isn't the collinear order that was calculated. Couplings from small turns may not hold so far from the calculated order, so they suggest only that turning some spins would lower it. The Curie–Weiss temperature is +0.52 K.", "In our tests this response put near neighbours' couplings up to about 4 meV too far in favour of the order that it started from. With couplings as weak as these, that can decide whether the order is stable, and raise its temperature and its magnons' energies and speeds.", "The remaining notes are on the crystal's structure and ground state.", "Learned potentials relaxed some other structures of this formula and put them higher, and DFT didn't calculate them, so one may still be lower.", "The magnetic order is undecided, since the states that were compared may fill their orbitals differently.", "The ground state's band edges weren't searched for again with spin–orbit coupling, so its gap with that may be too wide."]}, "run_times": {"this_property": ["r²SCAN single point (40 atoms, 32 k-points, spin-polarised, light settings): 95 s on 16 vCPUs (AMD EPYC).", "r²SCAN single point with exchange couplings (40 atoms, 64 k-points, spin-polarised): 25 min on 32 vCPUs (AMD EPYC).", "UppASD, classical Heisenberg Monte Carlo temperature scan with the model's ground state (4 spins and 156 couplings per cell, supercells of some thousands of spins): 20 s on 16 vCPUs (Intel Xeon).", "Together these used 14 vCPU-hours."]}}